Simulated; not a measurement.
{"formula": "SrGa2GeO6", "space_group": "C2/c", "property": "relaxed structure and formation energy", "method": {"name": "r²SCAN", "program": "dft", "known_error": "On oxides and halides in our tests, it missed measured formation enthalpies by 0.07 eV per atom and volumes by 1% on average. Its competing phases and elements may have used any of our builds. Put on one zero, their energies agreed within 0.13 meV per atom in nine of ten, but about one magnetic run in fifty ended in another state."}, "notes": ["A learned potential took the relaxation's first steps, and DFT finished it. No distortion of lower symmetry was looked for, except any that an order of spins or orbitals brings, so the crystal may be unstable against one.", "The hull is built from a list of measured and predicted phases of these elements, in the same method. Most of those were relaxed by a learned potential and then loosely by DFT, which in a few left the potential's cell as it was.", "A label such as O1 counts that element's sites, in the structure's order.", "Our list of phases has no other structure of this formula, so none was compared.", "The gap in r²SCAN is typically 20 to 30% too narrow, by our tests."], "structure": {"cell": {"a": 11.063, "b": 9.209, "c": 6.373, "beta": 119.35}, "sites": [["Sr", "4e", 0, 0.1897, 0.25], ["Ga", "8f", 0.2007, 0.4432, 0.1574], ["Ge", "4e", 0, 0.8164, 0.25], ["O", "8f", 0.1065, 0.0767, 0.6799], ["O", "8f", 0.1064, 0.2736, 0.0155], ["O", "8f", 0.1655, 0.4298, 0.4138]], "relaxed_in": "r²SCAN", "before_relaxation": {"source": "a calculated one from the Alexandria database", "space_group": "C2/c", "cell": {"a": 11.301, "b": 9.383, "c": 6.445, "beta": 119.69}, "sites": [["Sr", "4e", 0, 0.1939, 0.25], ["Ga", "8f", 0.203, 0.4419, 0.1538], ["Ge", "4e", 0, 0.8148, 0.25], ["O", "8f", 0.1053, 0.0806, 0.6777], ["O", "8f", 0.1055, 0.274, 0.0176], ["O", "8f", 0.1676, 0.4321, 0.4101]]}}, "values": {"formation_energy_eV_per_atom": -2.227, "energy_above_hull_meV_per_atom": 84, "cohesive_energy_eV_per_atom": 5.07, "band_gap_eV": 3.13, "gap_is_direct": false, "least_direct_gap_eV": 3.26, "density_g_per_cm3": 4.64, "volume_Å3_per_atom": 14.15, "magnetic_order": "none", "dimensions_of_bonding": 3, "is_polar": false, "nearest_neighbours_Å": {"Ge–O": 1.73, "Ga–O": 1.83, "Sr–O": 2.44}, "neighbours": {"Sr": "8 O at 2.44 to 2.85 Å [2 more O at 3.42 Å]", "Ga": "4 O at 1.83 to 1.87 Å [GaO₄, with angles of 94 to 138°]", "Ge": "4 O (2 at 1.73 and 2 at 1.75 Å) [GeO₄ tetrahedron, angles 104 to 123°]", "O1": "1 Ge at 1.75 Å, 1 Ga at 1.87 Å (Ge–O–Ga 130°) and 2 Sr at 2.61 and 2.85 Å", "O2": "1 Ge at 1.73 Å, 1 Ga at 1.85 Å (Ge–O–Ga 147°) and 1 Sr at 2.44 Å", "O3": "2 Ga at 1.83 and 1.86 Å (131° apart) and 1 Sr at 2.73 Å"}, "shortest_distances_of_other_pairs_Å": {"Sr–Ge": 3.19, "Ga–Ge": 3.28, "Ga–Ga": 3.35, "Sr–Ga": 3.47}, "lowest_mixture_of_other_formulas": [{"formula": "SrGa2Ge2O8", "space_group": "P2_1/c", "share_of_atoms": 0.433, "formation_energy_eV_per_atom": -2.207, "structure_is_from": "the Materials Project"}, {"formula": "Sr2Ga2GeO7", "space_group": "P2_1", "share_of_atoms": 0.4, "formation_energy_eV_per_atom": -2.516, "structure_is_from": "our own calculations"}, {"formula": "Ga2O3", "space_group": "C2/m", "share_of_atoms": 0.167, "formation_energy_eV_per_atom": -2.087, "structure_is_from": "the Materials Project"}], "energy_above_that_mixture_meV_per_atom": 84}, "notes_on_the_results": {"notes": ["Through its 8 O, Sr shares edges with 2 Sr, 2 Ga and 3 Ge, and corners with 6 Ga. Through its 4 O, Ga shares an edge with 1 Sr, and corners with 3 Sr, 2 Ga (Ga–O–Ga 131°) and 2 Ge. Through its 4 O, Ge shares edges with 3 Sr, and corners with 4 Ga.", "The formation energy is relative to fcc Sr (ferromagnetic in r²SCAN, unlike the real metal; the moments lower that metal by about 8 meV per Sr atom), α-Ga, diamond Ge and O₂ molecules.", "No moments survive from a start with parallel spins.", "The band gap is indirect, from the zone-boundary point k = (1, 0, 0) to Γ. The least direct gap lies at Γ. Here k is in the reciprocal axes of the conventional cell."]}, "run_times": {"relaxation_and_ground_state": ["The learned potential PET-MAD, first guess at the structure, which DFT may not use (20 atoms): 19 s on 4 vCPUs (AMD EPYC).", "r²SCAN single point (20 atoms, 32 k-points, spin-polarised): 18 s on 4 vCPUs (AMD EPYC).", "r²SCAN single point (20 atoms, 147 k-points): 9 s on 16 vCPUs (AMD EPYC).", "r²SCAN relaxation (20 atoms, 32 k-points, 6 steps): 11 s on 16 vCPUs (AMD EPYC).", "r²SCAN single point with band energies (20 atoms, 32 k-points, bands at 85 k-points): 10 s on 16 vCPUs (AMD EPYC).", "r²SCAN single point with band energies (20 atoms, 32 k-points, bands at 10 k-points): 14 s on 4 vCPUs (AMD EPYC).", "Together these used 11 vCPU-minutes."]}}